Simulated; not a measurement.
{"formula": "La2PdPt3Ge4", "space_group": "P-4m2", "property": "plasma frequency and Fermi velocity", "method": {"name": "r²SCAN", "program": "The DFT code and BoltzTraP2 26.3.1", "known_error": "In our tests on 28 metals, its plasma frequencies missed the measured ones by 13% in the median and were mostly too high, most of all in the magnets Fe and FeSn, at 1.7 and 2.6 times the measured."}, "notes": ["BoltzTraP2 interpolated the bands from 270 irreducible k-points. The sums over the Fermi surface are at 300 K, without spin–orbit coupling. The plasma frequency is Drude's, unscreened. All electrons are taken to have one mean free path λ, which isn't calculated. Correlations that make electrons heavier are left out."], "values": {"plasma_frequency_eV": 4.29, "rms_fermi_velocity_1e5_m_per_s": 5.29, "resistivity_times_mean_free_path_1e-16_ohm_m2": 14.8, "lowest_plasma_frequency_eV": 2.07, "highest_plasma_frequency_eV": 5.05, "resistivity_times_mean_free_path_along_best_axis_1e-16_ohm_m2": 10.8, "resistivity_times_mean_free_path_along_worst_axis_1e-16_ohm_m2": 55.3}, "structure": {"cell": {"a": 4.417, "c": 9.971}, "sites": [["La", "2g", 0, 0.5, 0.2548], ["Pd", "1a", 0, 0, 0], ["Pt", "1b", 0.5, 0.5, 0], ["Pt", "2g", 0, 0.5, 0.6211], ["Ge", "1c", 0.5, 0.5, 0.5], ["Ge", "1d", 0, 0, 0.5], ["Ge", "2g", 0, 0.5, 0.8719]], "relaxed_in": "r²SCAN", "starting_structure": "a calculated one from the Alexandria database"}, "ground_state": {"method": "r²SCAN", "program": "dft", "energy_above_hull_meV_per_atom": 0, "magnetic_order": "none"}, "notes_on_the_results": {"notes": ["The plasma frequency is 5.05 eV in the ab plane and 2.07 along c, with a root mean square of 4.29. On their own k-mesh, these sums have 0.49 states per eV and atom at the Fermi level.", "The resistivity times λ is 10.8 × 10⁻¹⁶ Ω m² in the ab plane and 55.3 along c, with a harmonic mean of 14.8."]}, "run_times": {"this_property": ["r²SCAN single point with band energies (10 atoms, 256 k-points, bands at 50 k-points): 30 s on 4 vCPUs (AMD EPYC).", "r²SCAN single point with band energies, 4 runs (10 atoms, 256 k-points): from 15 s (bands at 126 k-points) to 39 s (bands at 320 k-points) on 16 vCPUs (AMD EPYC), summing to 1.8 min.", "BoltzTraP2, band interpolation and Boltzmann transport, 3 runs (10 atoms): from 3 s (6 bands, 50 irreducible k-points) to 4 s (7 bands, 270 irreducible k-points) on 4 vCPUs (AMD EPYC), summing to 11 s.", "Together these used 31 vCPU-minutes."]}}